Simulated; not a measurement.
{"formula": "ErMoO4F", "space_group": "P2_1/c", "property": "point defect", "of": {"defect": "F on O's site", "site": ["O", "4e", 0.3081, 0.2219, 0.2945]}, "method": {"name": "HSE06 supercell at one k-point, with the atoms held where r²SCAN left them after a search in PBEsol, and corrected for its size", "program": "VASP 6.6.1, with our DFT code for the band gap and the permittivities, and pydefect 0.10.1 for the correction"}, "notes": ["Each charge's spin was chosen at a k-point that splits degenerate levels, and in PBEsol unless another came close there, so a higher one may be the true one. Only the nearest neighbours are listed, so longer bonds may be left out.", "In such a compound of Mo, HSE06's gap may be too wide as well as too narrow, and the levels' depths err with it.", "The remaining notes are on the crystal's structure and ground state.", "Er is calculated as trivalent, with its 4f electrons held in the core, so their moment and levels are left out. Its PAW file is pslibrary's, regenerated with an added f projector that was set by agreement with VASP.", "The gap in r²SCAN is usually too narrow, but the 4f levels that are left out, above all Pr's and Tb's, can really lie inside a wide gap, and make the real one narrower still."], "caution": "Some of these results are doubtful; see the notes after them.", "structure": {"cell": {"a": 5.161, "b": 12.183, "c": 6.587, "beta": 113.22}, "sites": [["Er", "4e", 0.1388, 0.0506, 0.3006], ["Mo", "4e", 0.4221, 0.1437, 0.871], ["O", "4e", 0.1905, 0.0651, 0.9625], ["O", "4e", 0.2602, 0.6536, 0.4039], ["O", "4e", 0.3081, 0.2219, 0.2945], ["O", "4e", 0.4976, 0.069, 0.6628], ["F", "4e", 0.0427, 0.5984, 0.9623]], "relaxed_in": "r²SCAN", "starting_structure": "a calculated one from the Materials Project"}, "values": {"host_band_gap_eV": 5.24, "stable_charges": null, "transition_levels": [{"charges": "+1/0", "above_valence_band_eV": 3.77, "below_conduction_band_eV": 1.47}, {"charges": "0/-1", "above_valence_band_eV": null, "below_conduction_band_eV": null}]}, "ground_state": {"method": "r²SCAN", "program": "our DFT code", "energy_above_hull_meV_per_atom": 0, "magnetic_order_without_4f_moments": "none"}, "notes_on_the_results": {"notes": ["Charges from +1 to −1 were calculated, in a supercell of 84 atoms whose images lie 9.8 Å apart. There, at one mean-value k-point, away from Γ, VASP relaxed 14 defect structures with PBEsol, and then, with r²SCAN, the best at each charge that the defect held. A relaxation stops, often at its first step in the second functional, once it is predicted to gain under 4 meV more in the first or 8 meV in the second, and that gain is counted. One that runs out of steps may have up to 50 meV left. The size correction (after Kumagai and Oba) uses a static permittivity of 8.9 to 11.6 by axis. Of three sites it is on the one that is lowest at a charge of +1, by 0.02 and 0.05 eV in PBEsol. Its other charges were started only there, and on another site its levels may differ. Of the four sites that O has, only three were calculated.", "VASP then ran HSE06 on three of the defect's structures and on the perfect cell, with the atoms held. Those are the states that were stable in r²SCAN or might become so, and the hybrid hasn't tested any other charge. The valence-band top is the perfect cell's highest level, moved by r²SCAN's step from its k-point to the true top, and the gap of 5.2 eV is HSE06's by our DFT code. The 4f electrons of Er are held in the core, so any band edge, level or trapping that they would bring is left out.", "The study in r²SCAN has these doubts. At a charge of −1, but for the move of the conduction-band bottom to HSE06's, electrons are bound hardly more deeply than in the perfect crystal, if at all, and may lie on the host. So that charge isn't counted. Whether a charge more negative than 0 is stable isn't known, since that turns on an energy that this method can't give. The hybrid ran only on its structures, so a level beside a charge of −1 isn't settled here either.", "As the Fermi level rises through the gap, the defect's charge seems to go from +1 to 0, then −1. (+1/0) lies 3.77 eV above the valence-band top and 1.47 eV below the conduction-band bottom. (0/−1) isn't settled, and came out 4.82 eV above the valence-band top and 0.42 eV below the conduction-band bottom.", "Counting from the valence-band top, the study from r²SCAN's energies, in the same gap, has (+1/0) at 3.87 eV; (0/−1) at 4.81 eV. Not all of that study's levels are settled.", "At a charge of +1, it has 1 Mo at 1.88 Å and 1 Er at 2.32 Å, where O had 1 Mo at 1.75 Å and 1 Er at 2.27 Å. At a charge of 0, with one unpaired electron and 81% of the atoms' spin on one Mo, it has 1 Mo at 2.00 Å and 1 Er at 2.30 Å, where O had 1 Mo at 1.75 Å and 1 Er at 2.27 Å. At a charge of −1, with two unpaired electrons and 83% of the atoms' spin on one Mo, it has 1 Mo at 1.99 Å and 1 Er at 2.17 Å, where O had 1 Mo at 1.75 Å and 1 Er at 2.27 Å.", "At a charge of −1, HSE06 leaves a force of 1.0 eV/Å, net of any in the perfect cell, on an atom, so that state might gain up to some tenths of an eV by relaxing."], "on_the_method": {"known_error": "This sort of defect wasn't checked systematically, but donors' levels deeper than 0.1 eV were 0.3 eV from measured ones on average, and anion vacancies' 0.5 eV."}}, "run_times": {"this_property": ["Our DFT code, r²SCAN single point (28 atoms, 24 k-points): 15 s on 4 vCPUs (AMD EPYC).", "Our DFT code, HSE06 single point with band energies (28 atoms, 18 k-points, bands at 3 k-points): 3.5 min on 16 vCPUs (AMD EPYC).", "Our DFT code, r²SCAN single point with band energies (28 atoms, 48 k-points, bands at 4 k-points): 10 s on 16 vCPUs (AMD EPYC).", "Our DFT code, r²SCAN DFPT Γ-point phonons, permittivity and Born charges with their ground state (28 atoms, 24 k-points): 32 min on 16 vCPUs (Intel Xeon).", "pydefect, finite-size charge corrections, 16 runs: 2 to 3 s each on 4 vCPUs, summing to 35 s.", "Its runs, timed or not, include those on the perfect crystal, and the semilocal search for the defect's structures."]}}